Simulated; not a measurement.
{"formula": "Sc4NiRu3", "space_group": "P4/mmm", "property": "plasma frequency and Fermi velocity", "method": {"name": "r²SCAN", "program": "The DFT code and BoltzTraP2 26.3.1", "known_error": "In our tests on 28 metals, its plasma frequencies missed the measured ones by 13% in the median and were mostly too high, most of all in the magnets Fe and FeSn, at 1.7 and 2.6 times the measured."}, "notes": ["BoltzTraP2 interpolated the bands from 210 irreducible k-points. The sums over the Fermi surface are at 300 K, without spin–orbit coupling. The plasma frequency is Drude's, unscreened. All electrons are taken to have one mean free path λ, which isn't calculated. Correlations that make electrons heavier are left out.", "These are the figures of the magnetic order that is given, and can change much with that order."], "caution": "The crystal's structure or ground state is in some doubt; see the notes after the results.", "structure": {"cell": {"a": 4.497, "c": 6.368}, "sites": [["Sc", "4i", 0, 0.5, 0.2516], ["Ni", "1a", 0, 0, 0], ["Ru", "1b", 0, 0, 0.5], ["Ru", "1c", 0.5, 0.5, 0], ["Ru", "1d", 0.5, 0.5, 0.5]], "relaxed_in": "r²SCAN", "starting_structure": "a calculated one from the Alexandria database"}, "values": {"plasma_frequency_eV": 5.04, "rms_fermi_velocity_1e5_m_per_s": 6.07, "resistivity_times_mean_free_path_1e-16_ohm_m2": 12.7, "lowest_plasma_frequency_eV": 5.02, "highest_plasma_frequency_eV": 5.07, "resistivity_times_mean_free_path_along_best_axis_1e-16_ohm_m2": 12.6, "resistivity_times_mean_free_path_along_worst_axis_1e-16_ohm_m2": 12.8}, "ground_state": {"method": "r²SCAN", "program": "dft", "energy_above_hull_meV_per_atom": 0, "magnetic_order": "antiferromagnetic"}, "notes_on_the_results": {"notes": ["The plasma frequency is 5.02 eV in the ab plane and 5.07 along c, with a root mean square of 5.04. On their own k-mesh, these sums have 0.42 states per eV and atom at the Fermi level.", "The resistivity times λ is 12.6 × 10⁻¹⁶ Ω m² in the ab plane and 12.8 along c, with a harmonic mean of 12.7.", "The remaining notes are on the crystal's structure and ground state.", "DFT often gives a metal weak moments that the real one lacks, so this one's may not be real."]}, "run_times": {"this_property": ["r²SCAN single point with band energies, 5 runs (16 atoms, 320 k-points, spin-polarised): from 28 s (bands at 42 k-points) to 71 s (bands at 320 k-points) on 16 vCPUs (AMD EPYC), summing to 4.2 min.", "BoltzTraP2, band interpolation and Boltzmann transport, 3 runs (16 atoms, 26 bands): from 9 s (42 irreducible k-points) to 13 s (100 irreducible k-points) on 4 vCPUs (AMD EPYC), summing to 33 s.", "Together these used 69 vCPU-minutes."]}}